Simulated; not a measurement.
{"formula": "Am2BrF4", "space_group": "R-3m", "property": "band gap", "method": {"name": "HSE06, without phonons or spin–orbit coupling", "program": "dft"}, "notes": ["HSE06 exaggerates a metal's splitting of the spins, and can make a half-metal of one that really has no such gap, or no moments.", "The calculation keeps the crystal's symmetry, so it could miss a gap that needs orbitals or charges to order, or atoms to pair.", "The remaining notes are on the crystal's structure and ground state.", "Nearly all the compounds of Am from which the hull is built are copies of like elements' compounds, so a missing competing phase is likelier than usual.", "A partly filled 5f shell has several states in r²SCAN, and a calculation can end in one that is up to 0.1 eV per atom above the lowest, with another gap and another ranking of the magnetic orders. In our tests, r²SCAN's volumes for metals with moments on americium ran from 4 to 15% too large. In our tests against measurement, r²SCAN bound trivalent americium too weakly, by about 0.8 eV for each Am atom, and tetravalent by 0.4. So it can make americium divalent where it really isn't.", "The ground state's moments on americium are the spins alone, without the orbital moments that spin–orbit coupling brings. In trivalent americium, the usual kind, the orbital moment cancels the spin, so americium may really have no moment.", "DFT can miss strong correlation in the 5f bands of americium, so the real states at the Fermi level may be quite different.", "Without a U, r²SCAN can turn an insulating oxide or halide with moments into a metal.", "r²SCAN can give a metal moments that are too large, or that the real one lacks, and can choose the wrong order."], "caution": "Some of these results are doubtful; see the notes after them.", "structure": {"cell": {"a": 4.16, "c": 24.226}, "sites": [["Am", "6c", 0, 0, 0.2371], ["Br", "3a", 0, 0, 0], ["F", "6c", 0, 0, 0.1379], ["F", "6c", 0, 0, 0.4253]], "relaxed_in": "r²SCAN", "starting_structure": "a guess, made by putting other elements into another crystal's structure, with its cell estimated from like compounds, by learned potentials and a fit to DFT's volumes"}, "values": {"band_gap_eV": 0.0, "gap_of_one_spin_eV": 6.54}, "ground_state": {"method": "r²SCAN", "program": "dft", "energy_above_hull_meV_per_atom": 0, "band_gap_eV": 0.0, "band_gap_with_spin_orbit_eV": 0.0, "magnetic_order": "ferromagnetic", "kind_of_order_is_decided_in_this_method": false}, "notes_on_the_results": {"notes": ["It is a half-metal in HSE06: the minority spin has a gap of 6.54 eV, with the Fermi level about 4.1 eV above the gap's lower edge.", "In r²SCAN it is a half-metal too.", "The remaining notes are on the crystal's structure and ground state.", "The magnetic order is undecided, since the lowest states are too close to rank with confidence."], "on_the_method": {"known_error": "In our tests HSE06 and r²SCAN disagreed on which magnets are half-metals, as on Co₂MnSi and Co₂FeSi, and we have no test of one spin's gap against measurement."}}, "run_times": {"this_property": ["HSE06 single point with band energies, 2 runs (7 atoms, 196 k-points, bands at 4 k-points, spin-polarised): 3.8 to 3.9 min each on 16 vCPUs (Intel Xeon).", "PBEsol+U single point, 3 runs (7 atoms, 25 k-points, spin-polarised): 3 to 4 s each on 4 vCPUs (Intel Xeon), summing to 11 s.", "PBEsol+U search for the lowest filling of the orbitals (7 atoms, 25 k-points, spin-polarised, light settings): 13 s on 4 vCPUs (Intel Xeon).", "Together these used 2.1 vCPU-hours."]}}